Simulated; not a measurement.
{"formula": "CaCrTi(PO4)3", "space_group": "R3c", "property": "phonon spectrum", "method": {"name": "harmonic phonons by finite displacements in r²SCAN+U", "program": "The DFT code for the forces and phonopy 4.13 for the interpolation, with our own scripts for the force constants and sums", "known_error": "In our tests of r²SCAN on magnetic insulators, mostly with a U, the highest optical frequency at Γ, without any longitudinal shift, was typically 1% from the measured one and at worst 35% (17 crystals), and the entropy, which lacks the spins' part, up to 22% too low (4)."}, "notes": ["The force constants are from frozen waves at 4 distinct wavevectors, on a superlattice that is at least 17 Å across.", "The LO–TO splitting is from Born charges and ε∞ found by perturbation theory with PBEsol+U, on the crystal as relaxed in PBEsol+U, with a U of 2.8 eV on Cr, so the longitudinal modes and the highest frequency are less sure than the rest.", "The optical frequencies at Γ are without the shift of the longitudinal modes.", "The sums over the modes are given whether or not the crystal survives to each temperature, and leave out anharmonicity, thermal expansion and the spins' part.", "An instability between the calculated wavevectors could be missed, as could a weak one to a uniform strain.", "The Debye temperature is that of a Debye spectrum with the same mean frequency, and can lie far from the usual one, which rests on the sound waves.", "The dispersion's lines are in the reciprocal axes of the conventional cell, and run from Γ up to the wave that doubles the primitive cell. A point with * is interpolated, which is least sure for the lowest branches, and can make a real mode imaginary. At ζ = 0 the longitudinal modes have their shift for that direction. Only the lowest and the highest modes are listed, and … stands for the rest.", "Wavevectors q are in the reciprocal axes of the conventional cell.", "The remaining notes are on the crystal's structure and ground state.", "In our tests on oxides, the gap in r²SCAN with a U missed measured ones by 0.5 eV on average, and was about as often too wide as too narrow.", "r²SCAN+U can choose the wrong magnetic order, or give one to a crystal that really has none."], "values": {"has_imaginary_modes": false, "highest_frequency_cm-1": 1256, "optical_frequencies_at_gamma_cm-1": [43, 82, 82, 104, 104, 122, 122, 134, 136, 136, 144, 169, 169, 170, 179, 179, 180, 188, 190, 190, 211, 211, 217, 223, 227, 227, 234, 241, 241, 247, 264, 264, 269, 269, 281, 281, 285, 303, 304, 316, 328, 328, 340, 340, 358, 358, 370, 370, 377, 379, 389, 390, 390, 426, 430, 432, 432, 437, 437, 460, 460, 472, 477, 531, 531, 536, 536, 543, 545, 552, 552, 556, 567, 567, 576, 640, 657, 657, 674, 674, 700, 934, 934, 942, 942, 971, 994, 994, 1011, 1011, 1027, 1040, 1040, 1046, 1046, 1064, 1090, 1093, 1130, 1130, 1136, 1136, 1159, 1204, 1240], "highest_longitudinal_frequency_at_gamma_cm-1": 1256, "frequencies_at_zone_boundary_cm-1": {"q = (0, 1/2, 1)": [54, 81, 81, 84, 93, 100, 105, 108, 115, 119, 124, 129, 130, 135, 141, 146, 150, 162, 164, 170, 180, 193, 200, 206, 212, 219, 225, 234, 236, 237, 240, 253, 255, 266, 268, 273, 276, 281, 285, 298, 317, 319, 322, 325, 334, 340, 341, 344, 354, 360, 368, 372, 384, 389, 393, 406, 415, 424, 428, 441, 446, 448, 456, 469, 469, 479, 528, 531, 535, 542, 546, 552, 552, 556, 559, 563, 569, 583, 654, 661, 669, 671, 674, 685, 934, 941, 943, 955, 981, 995, 1008, 1008, 1017, 1018, 1039, 1047, 1048, 1052, 1076, 1084, 1116, 1121, 1132, 1134, 1157, 1179, 1236, 1243], "q = (1/2, 0, 1/2)": [66, 66, 80, 80, 99, 99, 105, 105, 111, 111, 126, 126, 144, 144, 153, 153, 173, 173, 193, 193, 193, 193, 197, 197, 205, 205, 212, 212, 234, 234, 245, 245, 251, 251, 268, 268, 271, 271, 281, 281, 314, 314, 333, 333, 342, 342, 350, 350, 361, 361, 373, 373, 379, 379, 407, 407, 428, 428, 441, 441, 447, 447, 456, 456, 473, 473, 533, 533, 542, 542, 547, 547, 554, 554, 564, 564, 572, 572, 654, 654, 666, 666, 683, 683, 936, 936, 953, 953, 985, 985, 1011, 1011, 1018, 1018, 1042, 1042, 1052, 1052, 1085, 1085, 1113, 1113, 1132, 1132, 1179, 1179, 1232, 1232], "q = (0, 0, 3/2)": [72, 72, 72, 72, 82, 82, 111, 111, 111, 111, 142, 142, 145, 145, 145, 145, 179, 179, 179, 179, 183, 183, 199, 199, 224, 224, 229, 229, 229, 229, 254, 254, 254, 254, 270, 270, 273, 273, 273, 273, 292, 292, 333, 333, 339, 339, 339, 339, 357, 357, 357, 357, 404, 404, 404, 404, 423, 423, 448, 448, 449, 449, 449, 449, 493, 493, 539, 539, 539, 539, 544, 544, 564, 564, 564, 564, 568, 568, 664, 664, 664, 664, 682, 682, 936, 936, 936, 936, 1003, 1003, 1003, 1003, 1018, 1018, 1043, 1043, 1043, 1043, 1071, 1071, 1133, 1133, 1133, 1133, 1151, 1151, 1250, 1250]}, "dispersion_cm-1": {"(ζ, 0, 0)": {"ζ = 0": [0, 0, 0, 43, 82, 82, 104, 104, 122, 123, 134, 136, 144, 144, 169, 169, 170, 179, "…", 1136, 1159, 1197, 1204, 1240], "ζ = 3/4*": [64, 65, 80, 81, 89, 95, 102, 102, 111, 123, 131, 137, 138, 145, 146, "…", 1133, 1155, 1171, 1240, 1246], "ζ = 3/2": [54, 81, 81, 84, 93, 100, 105, 108, 115, 119, 124, 129, 130, 135, 141, "…", 1134, 1157, 1179, 1236, 1243]}, "(ζ, ζ, 0)": {"ζ = 0": [0, 0, 0, 43, 82, 82, 104, 104, 122, 123, 134, 136, 144, 144, 169, 169, 170, 179, "…", 1136, 1159, 1197, 1204, 1240], "ζ = 1/3*": [50, 72, 75, 82, 87, 94, 96, 106, 111, 122, 128, 132, 137, 140, 148, "…", 1133, 1170, 1182, 1231, 1238], "ζ = 1/2": [54, 81, 81, 84, 93, 100, 105, 108, 115, 119, 124, 129, 130, 135, 141, "…", 1134, 1157, 1179, 1236, 1243]}, "(0, 0, ζ)": {"ζ = 0": [0, 0, 0, 43, 82, 82, 104, 104, 122, 122, 134, 136, 136, 144, 169, 169, 170, 179, 179, 181, 188, 190, 190, 211, 211, "…", 1130, 1130, 1136, 1136, 1159, 1240, 1256], "ζ = 3/4*": [49, 49, 55, 81, 81, 92, 95, 95, 119, 126, 126, 135, 135, 142, 161, 161, 169, 177, 177, 182, 191, 191, 194, "…", 1131, 1131, 1135, 1135, 1165, 1242, 1256], "ζ = 3/2": [72, 72, 72, 72, 82, 82, 111, 111, 111, 111, 142, 142, 145, 145, 145, 145, 179, 179, 179, 179, 183, 183, 199, 199, 224, 224, 229, 229, 229, 229, 254, 254, 254, 254, 270, 270, 273, 273, 273, 273, 292, 292, 333, 333, "…", 1043, 1043, 1043, 1043, 1071, 1071, 1133, 1133, 1133, 1133, 1151, 1151, 1250, 1250]}}, "density_of_states": {"bin_width_cm-1": 100, "percent_of_modes": [6, 16, 16, 13, 11, 11, 6, 0, 0, 6, 9, 6, 2]}, "mean_frequency_cm-1": 495, "mean_frequency_by_element_cm-1": {"Ca": 192, "Cr": 325, "Ti": 334, "P": 650, "O": 510}, "debye_temperature_of_the_mean_frequency_K": 950, "widest_gap_cm-1": 233, "branch_groups": [{"branches": 66, "range_cm-1": [0, 495], "kinetic_energy_percent": {"O": 67}}, {"branches": 12, "range_cm-1": [526, 583], "kinetic_energy_percent": {"O": 59, "P": 33}}, {"branches": 6, "range_cm-1": [640, 700], "kinetic_energy_percent": {"O": 61, "P": 31}}, {"branches": 10, "range_cm-1": [933, 1027], "kinetic_energy_percent": {"O": 71, "P": 29}}, {"branches": 12, "range_cm-1": [1039, 1197], "kinetic_energy_percent": {"O": 74, "P": 25}}, {"branches": 2, "range_cm-1": [1204, 1256], "kinetic_energy_percent": {"O": 65, "P": 35}}], "zero_point_energy_meV_per_atom": 92.1, "vibrational_free_energy_meV_per_atom": {"50 K": 92, "100 K": 91, "200 K": 84, "298 K": 70, "600 K": -2, "1000 K": -149}, "vibrational_entropy_J_per_K_mol_atoms": {"50 K": 1.0, "100 K": 3.8, "200 K": 10.2, "298 K": 15.9, "600 K": 29.3, "1000 K": 40.8}, "isochoric_heat_capacity_J_per_K_mol_atoms": {"50 K": 2.2, "100 K": 6.3, "200 K": 12.5, "298 K": 16.2, "600 K": 21.5, "1000 K": 23.5}, "isochoric_specific_heat_at_298_K_J_per_g_K": 0.687, "mean_on_site_force_constant_N_per_m": {"Ca": 113, "Cr": 390, "Ti": 397, "P": 1003, "O": 357}, "rms_displacement_along_one_axis_at_298_K_Å": {"Ca": 0.103, "Cr": 0.063, "Ti": 0.064, "P": 0.063, "O": 0.103}, "rms_displacement_along_one_axis_at_0_K_Å": {"Ca": 0.053, "Cr": 0.037, "Ti": 0.038, "P": 0.038, "O": 0.061}, "rms_displacement_by_axis_at_298_K_Å": {"Ca": {"c": 0.066, "perpendicular to c": 0.117}, "Cr": {"c": 0.058, "perpendicular to c": 0.066}, "Ti": {"c": 0.058, "perpendicular to c": 0.067}, "P": {"c": 0.068, "perpendicular to c": 0.061}, "O": {"c": 0.098, "perpendicular to c": 0.105}}}, "structure": {"cell": {"a": 8.529, "c": 21.72}, "sites": [["Ca", "6a", 0, 0, 0.0003], ["Cr", "6a", 0, 0, 0.1437], ["Ti", "6a", 0, 0, 0.352], ["P", "18b", 0.0007, 0.2894, 0.2477], ["O", "18b", 0.017, 0.2014, 0.1898], ["O", "18b", 0.0289, 0.1894, 0.9145], ["O", "18b", 0.1523, 0.4719, 0.9733], ["O", "18b", 0.166, 0.4801, 0.2501]], "relaxed_in": "r²SCAN+U (U = 1 eV on Cr and 1.4 eV on Ti)", "starting_structure": "a calculated one from the Materials Project"}, "ground_state": {"method": "r²SCAN+U", "program": "dft", "energy_above_hull_meV_per_atom": 0, "magnetic_order": "antiferromagnetic"}, "notes_on_the_results": {"notes": ["The zone's boundary is listed only where a wave doubles the cell. The softest mode there has 64% of its kinetic energy on O and 24% on Ca. O moves furthest.", "The forces are those of its calculated antiferromagnetic order at 0 K."]}, "run_times": {"this_property": ["r²SCAN+U single point, 163 runs (spin-polarised): from 40 s (36 atoms, 4×4×4 k-mesh) to 3.9 min (72 atoms, 32 k-points) on 16 vCPUs, summing to 4.4 h.", "PBEsol+U single point (36 atoms, 3×3×3 k-mesh, spin-polarised): 14 s on 16 vCPUs (AMD EPYC).", "PBEsol+U single point (36 atoms, 108 k-points, spin-polarised): 81 s on 4 vCPUs (AMD EPYC 9R45).", "PBEsol+U relaxation (36 atoms, 3×3×3 k-mesh, spin-polarised, 6 steps): 28 s on 16 vCPUs (AMD EPYC).", "PBEsol+U single point with band energies (36 atoms, 108 k-points, bands at 44 k-points, spin-polarised): 6.0 min on 4 vCPUs (Intel Xeon Platinum 8259CL).", "PBEsol+U single point with band energies (36 atoms, 108 k-points, bands at 70 k-points, spin-polarised): 69 s on 16 vCPUs (Intel Xeon).", "PBEsol+U DFPT permittivity and Born charges with their ground state (36 atoms, 50 k-points, 72-point k-mesh for the field's response in a reduced basis, spin-polarised): 12 min on 16 vCPUs (AMD EPYC).", "phonopy, phonon spectrum and thermal properties from given force constants (36 atoms): 15 s on 4 vCPUs (AMD EPYC).", "phonopy, phonon density of states from given force constants (36 atoms): 6 s on 4 vCPUs (AMD EPYC).", "phonopy, phonon dispersion from given force constants (36 atoms): 3 s on 4 vCPUs (AMD EPYC).", "Together these used 75 vCPU-hours."]}}